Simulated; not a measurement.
{"material": "amorphous Tb₀.₈Si₀.₂O₁.₆ on SiGe", "family": "amorphous insulators on silicon, germanium and other cubic channels", "design": {"channel": "SiGe", "host": "Tb", "guest": "Si", "share": 0.2, "nitrogen": 0}, "what": "one periodic stack of amorphous Tb₀.₈Si₀.₂O₁.₆ and SiGe(001), with two interfaces", "formula": "Tb36Ge44O88Si53", "method": "A stack is periodic, with two abrupt interfaces on SiGe(001), and has no native oxide, interlayer, hydrogen or fixed charge. The insulator has just enough extra anions to take the electrons of the faces' cut bonds. The channel is an unstrained, ordered cell of eight atoms, and not a random alloy. The insulator was melted and quenched between the faces by the learned potential PET-MAD, with every mass set to 25 u, under restraints that keep the channel whole, its back bonds free of anions, the anions apart and the film unpolarised. Then r²SCAN relaxed it for up to about eight steps at one k-point, with the channel's inner planes held, and lined up the two sides by the potentials at their atoms. The insulator's edges are medians over 6 cells of the glass alone, which PET-MAD quenched and r²SCAN relaxed. They are from PBE0 with 1/ε∞ of exact exchange, in one snapshot of PET-MAD's zero-point and 300 K vibrations. The channel's edges are HSE06's at r²SCAN's lattice, with the valence edge raised as spin–orbit coupling raises r²SCAN's. The code is our DFT code, but for the channel's lattice and spin–orbit shift and the glass's ε∞, which are VASP's.", "check_against_measurements": {"summary": "This method failed its check, against internal photoemission from one group on 12 channels and photoemission from seven groups on silicon. Between channels, a change in the insulator's conduction edge over the channel's valence edge was 0.68 eV off (root mean square), where 0.5 was allowed and predicting no change gives 0.70. A change of insulator was 0.69 eV off for electrons, against 0.64, and 0.87 for holes, against 0.92. Without silica, both were about twice as far off as predicting no change. Against internal photoemission, the conduction edges of insulators other than silica lay 0.5 eV too low on silicon, on average, and 0.5 eV too high on germanium. Barriers for holes were 0.7 eV too high on average, and Al₂O₃'s and HfO₂'s on silicon 0.9 to 2.3 eV too high. Nine of the alloy channels weren't compared, SiGe among them. The channel's gap, which the barrier for electrons subtracts, is unchecked, as are the density, the permittivity and the bonds.", "properties": {}}, "known_limit": "Where our DFT code holds a lanthanide's 4f shell in the core, it uses pslibrary's PAW files with an added f projector. That projector was set by agreement with VASP, so a repeat in VASP isn't wholly independent.", "caveats": ["The potential feels no long-range field, and it sets where the ions near the interface end up, and so the interface's dipole. Melting eight pairs again in r²SCAN moved their mean barriers by up to 0.7 eV, and the standard errors leave that out.", "A stack has a gap if r²SCAN gives it over 0.3 eV at its one k-point. The others are averaged in, and the mean is unsound if they are the majority.", "The learned potential treated Tb as Y. DFT has Tb with its 4f shell in the core, so the edges leave out any 4f levels.", "By our own rule, a cell is partly crystallised if its cations' strongest Bragg peak is over half a perfect crystal's. Glassy ones have 0.15 to 0.4 of it, and some lie between.", "The hybrid's gaps of these glasses can miss those of real films by about 2 eV either way. Silica's is 9.9 eV against a measured 8.9 (Afanas'ev and Stesmans, 2000)."], "this_stack": {"electron_barrier_ev": 2.519, "hole_barrier_ev": 2.642, "r2scan_gap_at_one_k_point_ev": 0.836}, "mean_of_all_stacks": {"electron_barrier_ev": 2.383, "hole_barrier_ev": 2.779, "percent_with_a_gap": 90.0}, "partly_crystallised": false, "strongest_bragg_peak_of_the_cations": 0.221, "mean_atom_of_the_channel_faces": {"bonds_to_insulator_anions": 2.0, "bonds_to_insulator_cations": 0.0, "bonds_along_the_face": 0.0, "share_with_under_four_bonds": 0.0}, "largest_force_left_ev_angstrom": 0.415, "quench_ps": 13.8, "structure_from_learned_potential": {"lattice_angstrom": [[11.106, 0.0, 0.0], [0.0, 11.106, 0.0], [0.0, 0.0, 31.75]], "sites_fractional": [["Si", 0.986, 0.9662, 0.4452], ["Ge", 0.2581, 0.2748, 0.4384], ["Si", 0.0248, 0.5152, 0.4377], ["Ge", 0.2285, 0.7318, 0.4368], ["Si", 0.535, 0.0106, 0.4415], ["Ge", 0.7363, 0.2359, 0.4344], ["Si", 0.4846, 0.4689, 0.4481], ["Ge", 0.7692, 0.7692, 0.4334], ["Si", 0.1252, 0.3824, 0.3916], ["Ge", 0.3827, 0.1212, 0.4001], ["Si", 0.1142, 0.8723, 0.3943], ["Ge", 0.3899, 0.6205, 0.3995], ["Si", 0.6121, 0.3742, 0.3952], ["Ge", 0.8926, 0.1189, 0.3979], ["Si", 0.6287, 0.8835, 0.3914], ["Ge", 0.8877, 0.625, 0.3935], ["Si", 0.0047, 0.2499, 0.3511], ["Ge", 0.2478, 0.0016, 0.3534], ["Si", 0.003, 0.7495, 0.3484], ["Ge", 0.255, 0.5073, 0.3507], ["Si", 0.4981, 0.2461, 0.3511], ["Ge", 0.7558, 0.0075, 0.3498], ["Si", 0.5047, 0.7502, 0.3519], ["Ge", 0.7461, 0.5009, 0.3523], ["Si", 0.1223, 0.125, 0.3061], ["Ge", 0.3778, 0.375, 0.3061], ["Si", 0.1223, 0.625, 0.3061], ["Ge", 0.3778, 0.875, 0.3061], ["Si", 0.6223, 0.125, 0.3061], ["Ge", 0.8778, 0.375, 0.3061], ["Si", 0.6223, 0.625, 0.3061], ["Ge", 0.8778, 0.875, 0.3061], ["Si", 0.0027, 0.0, 0.2623], ["Ge", 0.2472, 0.25, 0.2623], ["Si", 0.0027, 0.5, 0.2623], ["Ge", 0.2472, 0.75, 0.2623], ["Si", 0.5027, 0.0, 0.2623], ["Ge", 0.7472, 0.25, 0.2623], ["Si", 0.5027, 0.5, 0.2623], ["Ge", 0.7472, 0.75, 0.2623], ["Si", 0.1223, 0.375, 0.2186], ["Ge", 0.3778, 0.125, 0.2186], ["Si", 0.1223, 0.875, 0.2186], ["Ge", 0.3778, 0.625, 0.2186], ["Si", 0.6223, 0.375, 0.2186], ["Ge", 0.8778, 0.125, 0.2186], ["Si", 0.6223, 0.875, 0.2186], ["Ge", 0.8778, 0.625, 0.2186], ["Si", 0.0027, 0.25, 0.1749], ["Ge", 0.2472, 0.0, 0.1749], ["Si", 0.0027, 0.75, 0.1749], ["Ge", 0.2472, 0.5, 0.1749], ["Si", 0.5027, 0.25, 0.1749], ["Ge", 0.7472, 0.0, 0.1749], ["Si", 0.5027, 0.75, 0.1749], ["Ge", 0.7472, 0.5, 0.1749], ["Si", 0.1223, 0.125, 0.1312], ["Ge", 0.3778, 0.375, 0.1312], ["Si", 0.1223, 0.625, 0.1312], ["Ge", 0.3778, 0.875, 0.1312], ["Si", 0.6223, 0.125, 0.1312], ["Ge", 0.8778, 0.375, 0.1312], ["Si", 0.6223, 0.625, 0.1312], ["Ge", 0.8778, 0.875, 0.1312], ["Si", 0.0051, 0.9968, 0.0869], ["Ge", 0.2486, 0.2479, 0.0857], ["Si", 0.005, 0.4991, 0.0895], ["Ge", 0.2542, 0.7414, 0.0868], ["Si", 0.499, 0.0025, 0.0874], ["Ge", 0.745, 0.2488, 0.0884], ["Si", 0.4972, 0.5038, 0.0846], ["Ge", 0.7404, 0.754, 0.0871], ["Si", 0.1106, 0.3656, 0.045], ["Ge", 0.3842, 0.1282, 0.0406], ["Si", 0.1342, 0.8724, 0.0452], ["Ge", 0.3614, 0.6101, 0.0352], ["Si", 0.6203, 0.3739, 0.0444], ["Ge", 0.8667, 0.1132, 0.0462], ["Si", 0.6006, 0.8673, 0.043], ["Ge", 0.882, 0.6298, 0.0493], ["Si", 0.9728, 0.2509, 0.0054], ["Ge", 0.2707, 0.9834, 0.9971], ["Si", 0.0265, 0.73, 0.0069], ["Ge", 0.1893, 0.484, 0.9854], ["Si", 0.5275, 0.2373, 0.9978], ["Ge", 0.7167, 0.0087, 0.0021], ["Si", 0.468, 0.7583, 0.9948], ["Ge", 0.7755, 0.4831, 0.0074], ["O", 0.3713, 0.3809, 0.4634], ["O", 0.3468, 0.1157, 0.6523], ["Tb", 0.8767, 0.9778, 0.7009], ["Tb", 0.3865, 0.7427, 0.7862], ["O", 0.7579, 0.9381, 0.749], ["O", 0.6621, 0.3025, 0.6644], ["O", 0.1409, 0.2055, 0.5725], ["O", 0.2551, 0.7772, 0.4891], ["Tb", 0.8061, 0.0658, 0.8986], ["O", 0.6448, 0.6959, 0.6878], ["O", 0.2941, 0.5857, 0.907], ["O", 0.5018, 0.8446, 0.6415], ["Tb", 0.7219, 0.7386, 0.9311], ["O", 0.7538, 0.9465, 0.9522], ["Tb", 0.0083, 0.2825, 0.6993], ["O", 0.6559, 0.3744, 0.5531], ["O", 0.2144, 0.8795, 0.6542], ["O", 0.3276, 0.2449, 0.8927], ["O", 0.5012, 0.927, 0.4802], ["O", 0.9253, 0.6933, 0.9049], ["O", 0.5361, 0.8473, 0.8941], ["O", 0.2928, 0.1123, 0.7522], ["O", 0.1359, 0.442, 0.5421], ["O", 0.2324, 0.8497, 0.7693], ["O", 0.5575, 0.84, 0.8105], ["Tb", 0.0713, 0.7411, 0.7699], ["O", 0.7592, 0.8433, 0.8669], ["Tb", 0.1436, 0.2086, 0.913], ["O", 0.6469, 0.0276, 0.8477], ["O", 0.2119, 0.5933, 0.7598], ["O", 0.6883, 0.6572, 0.5593], ["Tb", 0.8232, 0.0023, 0.5939], ["O", 0.1523, 0.7826, 0.9082], ["O", 0.3764, 0.8634, 0.9744], ["O", 0.1633, 0.7165, 0.5714], ["O", 0.0285, 0.9462, 0.5899], ["O", 0.7716, 0.2952, 0.4846], ["O", 0.9763, 0.9368, 0.8995], ["Tb", 0.1597, 0.8961, 0.5367], ["Tb", 0.0066, 0.3016, 0.5253], ["O", 0.1574, 0.0251, 0.8573], ["Si", 0.5154, 0.7627, 0.6843], ["O", 0.5579, 0.1885, 0.8936], ["O", 0.4175, 0.6526, 0.6765], ["Si", 0.2202, 0.6763, 0.8779], ["O", 0.5759, 0.1384, 0.7143], ["Tb", 0.5821, 0.7972, 0.5256], ["O", 0.8631, 0.257, 0.8982], ["Tb", 0.6476, 0.1873, 0.5303], ["O", 0.0283, 0.8451, 0.713], ["Tb", 0.5879, 0.9841, 0.7592], ["Tb", 0.4856, 0.6093, 0.8827], ["O", 0.8196, 0.1831, 0.5676], ["Tb", 0.7671, 0.503, 0.51], ["O", 0.9808, 0.3772, 0.7676], ["Si", 0.6222, 0.876, 0.8541], ["O", 0.6479, 0.963, 0.563], ["O", 0.1193, 0.404, 0.9414], ["Tb", 0.3761, 0.2305, 0.7072], ["Tb", 0.3328, 0.921, 0.8983], ["O", 0.1836, 0.2454, 0.4859], ["O", 0.6543, 0.5134, 0.6277], ["Tb", 0.0385, 0.7846, 0.6403], ["O", 0.9659, 0.3541, 0.6399], ["Tb", 0.2715, 0.1694, 0.8177], ["Tb", 0.2759, 0.5235, 0.7009], ["Tb", 0.785, 0.351, 0.608], ["O", 0.626, 0.1218, 0.4583], ["Si", 0.5305, 0.1189, 0.8497], ["O", 0.3054, 0.9528, 0.5791], ["O", 0.9359, 0.4709, 0.8562], ["Tb", 0.4711, 0.0286, 0.6059], ["Tb", 0.2989, 0.2863, 0.5444], ["O", 0.1308, 0.6272, 0.8425], ["Si", 0.4584, 0.2959, 0.9056], ["O", 0.9784, 0.8188, 0.9691], ["O", 0.0615, 0.0912, 0.6847], ["O", 0.4784, 0.8364, 0.7272], ["O", 0.8803, 0.3609, 0.99], ["O", 0.4969, 0.4107, 0.8783], ["O", 0.0262, 0.1761, 0.9669], ["Tb", 0.1673, 0.0715, 0.6212], ["O", 0.8243, 0.1813, 0.7124], ["O", 0.8143, 0.4695, 0.7149], ["Tb", 0.2035, 0.9629, 0.7156], ["O", 0.2071, 0.3406, 0.6976], ["O", 0.3091, 0.3549, 0.8004], ["Tb", 0.0548, 0.4995, 0.6047], ["O", 0.5223, 0.1973, 0.8077], ["O", 0.7577, 0.4193, 0.7952], ["O", 0.8493, 0.8619, 0.6437], ["O", 0.5513, 0.5132, 0.4901], ["O", 0.4306, 0.6965, 0.5578], ["O", 0.0562, 0.9996, 0.4872], ["Tb", 0.1419, 0.4535, 0.8095], ["Si", 0.8601, 0.4706, 0.7625], ["Tb", 0.5361, 0.5203, 0.5708], ["O", 0.1756, 0.6115, 0.6496], ["O", 0.4709, 0.3083, 0.9572], ["O", 0.914, 0.6031, 0.7775], ["O", 0.7124, 0.7022, 0.479], ["Si", 0.6955, 0.1764, 0.6868], ["O", 0.1341, 0.6019, 0.4566], ["Si", 0.0215, 0.9713, 0.8491], ["O", 0.0025, 0.8495, 0.8229], ["Tb", 0.7475, 0.6928, 0.6246], ["O", 0.8957, 0.4394, 0.5589], ["O", 0.8716, 0.8801, 0.4561], ["Tb", 0.2557, 0.5965, 0.528], ["Tb", 0.9038, 0.2868, 0.8311], ["O", 0.9471, 0.455, 0.4745], ["O", 0.2392, 0.0389, 0.9459], ["O", 0.626, 0.136, 0.9835], ["O", 0.3562, 0.4587, 0.5681], ["Tb", 0.8466, 0.6493, 0.8421], ["O", 0.4675, 0.1778, 0.5592], ["O", 0.4084, 0.0399, 0.8507], ["Tb", 0.321, 0.75, 0.6177], ["O", 0.1036, 0.2739, 0.844], ["O", 0.6833, 0.6228, 0.8786], ["O", 0.3263, 0.7614, 0.8563], ["Si", 0.0096, 0.8038, 0.9192], ["O", 0.776, 0.5491, 0.9569], ["Tb", 0.4978, 0.4022, 0.7987], ["Tb", 0.9225, 0.4439, 0.9222], ["O", 0.9229, 0.0776, 0.8403], ["O", 0.5436, 0.6889, 0.9591], ["O", 0.465, 0.4154, 0.7265], ["O", 0.4684, 0.5855, 0.8145], ["O", 0.0917, 0.6165, 0.9839], ["O", 0.7241, 0.0742, 0.6505], ["Tb", 0.6287, 0.4867, 0.6934], ["O", 0.9258, 0.632, 0.6224]]}, "structure_after_r2scan": {"lattice_angstrom": [[11.106, 0.0, 0.0], [0.0, 11.106, 0.0], [0.0, 0.0, 31.75]], "sites_fractional": [["Si", 0.9869, 0.9704, 0.4422], ["Ge", 0.2609, 0.2795, 0.4366], ["Si", 0.0281, 0.5189, 0.4356], ["Ge", 0.2286, 0.7368, 0.4341], ["Si", 0.5367, 0.0162, 0.4395], ["Ge", 0.736, 0.2409, 0.4318], ["Si", 0.4874, 0.4736, 0.4458], ["Ge", 0.7706, 0.7735, 0.4315], ["Si", 0.1269, 0.3833, 0.3905], ["Ge", 0.3823, 0.1245, 0.3996], ["Si", 0.1146, 0.8742, 0.3924], ["Ge", 0.3904, 0.6254, 0.399], ["Si", 0.6124, 0.3759, 0.3934], ["Ge", 0.8926, 0.1244, 0.3973], ["Si", 0.6289, 0.885, 0.3906], ["Ge", 0.8874, 0.6275, 0.3927], ["Si", 0.0056, 0.2516, 0.3501], ["Ge", 0.2493, 0.0028, 0.3524], ["Si", 0.0029, 0.7502, 0.3474], ["Ge", 0.2565, 0.5087, 0.35], ["Si", 0.4979, 0.2467, 0.3501], ["Ge", 0.7571, 0.0085, 0.3493], ["Si", 0.5054, 0.752, 0.3509], ["Ge", 0.7472, 0.5016, 0.3513], ["Si", 0.1223, 0.125, 0.3061], ["Ge", 0.3778, 0.375, 0.3061], ["Si", 0.1223, 0.625, 0.3061], ["Ge", 0.3778, 0.875, 0.3061], ["Si", 0.6223, 0.125, 0.3061], ["Ge", 0.8778, 0.375, 0.3061], ["Si", 0.6223, 0.625, 0.3061], ["Ge", 0.8778, 0.875, 0.3061], ["Si", 0.0027, 0.0, 0.2623], ["Ge", 0.2472, 0.25, 0.2623], ["Si", 0.0027, 0.5, 0.2623], ["Ge", 0.2472, 0.75, 0.2623], ["Si", 0.5027, 0.0, 0.2623], ["Ge", 0.7472, 0.25, 0.2623], ["Si", 0.5027, 0.5, 0.2623], ["Ge", 0.7472, 0.75, 0.2623], ["Si", 0.1223, 0.375, 0.2186], ["Ge", 0.3778, 0.125, 0.2186], ["Si", 0.1223, 0.875, 0.2186], ["Ge", 0.3778, 0.625, 0.2186], ["Si", 0.6223, 0.375, 0.2186], ["Ge", 0.8778, 0.125, 0.2186], ["Si", 0.6223, 0.875, 0.2186], ["Ge", 0.8778, 0.625, 0.2186], ["Si", 0.0027, 0.25, 0.1749], ["Ge", 0.2472, 0.0, 0.1749], ["Si", 0.0027, 0.75, 0.1749], ["Ge", 0.2472, 0.5, 0.1749], ["Si", 0.5027, 0.25, 0.1749], ["Ge", 0.7472, 0.0, 0.1749], ["Si", 0.5027, 0.75, 0.1749], ["Ge", 0.7472, 0.5, 0.1749], ["Si", 0.1223, 0.125, 0.1312], ["Ge", 0.3778, 0.375, 0.1312], ["Si", 0.1223, 0.625, 0.1312], ["Ge", 0.3778, 0.875, 0.1312], ["Si", 0.6223, 0.125, 0.1312], ["Ge", 0.8778, 0.375, 0.1312], ["Si", 0.6223, 0.625, 0.1312], ["Ge", 0.8778, 0.875, 0.1312], ["Si", 0.0041, 0.9979, 0.0865], ["Ge", 0.2494, 0.2465, 0.086], ["Si", 0.0051, 0.497, 0.0894], ["Ge", 0.2527, 0.7425, 0.0866], ["Si", 0.4998, 0.0014, 0.0872], ["Ge", 0.7459, 0.2493, 0.0882], ["Si", 0.4957, 0.504, 0.0843], ["Ge", 0.7401, 0.7547, 0.0878], ["Si", 0.1052, 0.3551, 0.0447], ["Ge", 0.3856, 0.1286, 0.0404], ["Si", 0.1317, 0.8718, 0.0442], ["Ge", 0.3612, 0.6125, 0.0343], ["Si", 0.6216, 0.3768, 0.0442], ["Ge", 0.8655, 0.1129, 0.0446], ["Si", 0.6013, 0.8655, 0.0422], ["Ge", 0.8818, 0.631, 0.0503], ["Si", 0.9623, 0.2513, 0.0006], ["Ge", 0.2713, 0.9836, 0.9979], ["Si", 0.0216, 0.7298, 0.006], ["Ge", 0.184, 0.4845, 0.9912], ["Si", 0.5302, 0.24, 0.9983], ["Ge", 0.7146, 0.0077, 0.0014], ["Si", 0.467, 0.761, 0.9936], ["Ge", 0.7746, 0.4897, 0.0076], ["O", 0.3743, 0.3853, 0.4612], ["O", 0.3573, 0.1316, 0.6504], ["Tb", 0.8898, 0.9965, 0.7002], ["Tb", 0.3971, 0.7604, 0.784], ["O", 0.7586, 0.9581, 0.7449], ["O", 0.68, 0.3243, 0.6644], ["O", 0.1525, 0.2201, 0.57], ["O", 0.2558, 0.7865, 0.4858], ["Tb", 0.8236, 0.1142, 0.9099], ["O", 0.6584, 0.7124, 0.687], ["O", 0.2666, 0.5697, 0.8848], ["O", 0.5176, 0.8566, 0.6384], ["Tb", 0.7196, 0.7463, 0.9276], ["O", 0.7565, 0.9561, 0.9509], ["Tb", 0.0217, 0.3049, 0.6991], ["O", 0.6678, 0.3867, 0.5519], ["O", 0.2305, 0.8961, 0.6516], ["O", 0.3359, 0.2451, 0.8936], ["O", 0.5021, 0.9355, 0.4789], ["O", 0.9244, 0.6941, 0.9028], ["O", 0.5489, 0.852, 0.892], ["O", 0.3186, 0.1294, 0.7511], ["O", 0.1478, 0.4543, 0.5385], ["O", 0.2479, 0.8747, 0.7686], ["O", 0.5605, 0.8669, 0.8086], ["Tb", 0.0804, 0.7705, 0.771], ["O", 0.7625, 0.8256, 0.8588], ["Tb", 0.1481, 0.2172, 0.9112], ["O", 0.6681, 0.0365, 0.8534], ["O", 0.2337, 0.6181, 0.7624], ["O", 0.6985, 0.6691, 0.5578], ["Tb", 0.839, 0.019, 0.5918], ["O", 0.153, 0.7818, 0.9105], ["O", 0.3771, 0.8683, 0.9737], ["O", 0.1753, 0.7277, 0.5692], ["O", 0.0415, 0.9596, 0.5884], ["O", 0.7702, 0.3064, 0.4808], ["O", 0.9785, 0.9357, 0.8977], ["Tb", 0.1695, 0.9091, 0.5346], ["Tb", 0.0149, 0.3109, 0.5245], ["O", 0.1707, 0.043, 0.863], ["Si", 0.5283, 0.7774, 0.682], ["O", 0.5709, 0.2039, 0.8943], ["O", 0.4317, 0.6661, 0.6742], ["Si", 0.2117, 0.6978, 0.8719], ["O", 0.5881, 0.1559, 0.7093], ["Tb", 0.5922, 0.8114, 0.5246], ["O", 0.8539, 0.3066, 0.8974], ["Tb", 0.6593, 0.1972, 0.5286], ["O", 0.0446, 0.8666, 0.7102], ["Tb", 0.5888, 0.0069, 0.7563], ["Tb", 0.482, 0.6179, 0.8819], ["O", 0.8393, 0.2002, 0.5634], ["Tb", 0.7745, 0.5131, 0.5081], ["O", 0.0039, 0.4052, 0.7684], ["Si", 0.6341, 0.8875, 0.8518], ["O", 0.6619, 0.9826, 0.5602], ["O", 0.1296, 0.4034, 0.9453], ["Tb", 0.3906, 0.2507, 0.7048], ["Tb", 0.3442, 0.9411, 0.898], ["O", 0.1887, 0.2492, 0.4843], ["O", 0.6688, 0.5288, 0.627], ["Tb", 0.051, 0.8014, 0.6403], ["O", 0.9831, 0.3685, 0.6378], ["Tb", 0.2848, 0.1824, 0.8174], ["Tb", 0.2876, 0.544, 0.7022], ["Tb", 0.8003, 0.3642, 0.6066], ["O", 0.6297, 0.1259, 0.4559], ["Si", 0.5536, 0.1302, 0.8503], ["O", 0.3155, 0.9696, 0.5763], ["O", 0.9708, 0.4901, 0.8563], ["Tb", 0.4787, 0.0433, 0.6036], ["Tb", 0.309, 0.3014, 0.5414], ["O", 0.1146, 0.6812, 0.8354], ["Si", 0.464, 0.303, 0.9064], ["O", 0.9728, 0.8162, 0.9678], ["O", 0.0761, 0.1128, 0.6839], ["O", 0.4861, 0.853, 0.7239], ["O", 0.8799, 0.3705, 0.9886], ["O", 0.4929, 0.4203, 0.8793], ["O", 0.9887, 0.1787, 0.9571], ["Tb", 0.1767, 0.0892, 0.62], ["O", 0.8375, 0.201, 0.7136], ["O", 0.8382, 0.4792, 0.7134], ["Tb", 0.2214, 0.9822, 0.7132], ["O", 0.2214, 0.3605, 0.6964], ["O", 0.3253, 0.3672, 0.8011], ["Tb", 0.0706, 0.516, 0.6025], ["O", 0.5549, 0.2084, 0.8079], ["O", 0.7833, 0.4573, 0.7965], ["O", 0.861, 0.8801, 0.6428], ["O", 0.5536, 0.5181, 0.4879], ["O", 0.4408, 0.7095, 0.555], ["O", 0.057, 0.0032, 0.4845], ["Tb", 0.1652, 0.4817, 0.8174], ["Si", 0.8851, 0.4959, 0.7606], ["Tb", 0.5472, 0.5326, 0.571], ["O", 0.1877, 0.6294, 0.6494], ["O", 0.4732, 0.3132, 0.9582], ["O", 0.9244, 0.6326, 0.7733], ["O", 0.7156, 0.7089, 0.4778], ["Si", 0.7131, 0.1969, 0.6857], ["O", 0.1371, 0.6067, 0.4534], ["Si", 0.0314, 0.9979, 0.8526], ["O", 0.0154, 0.914, 0.8131], ["Tb", 0.7594, 0.7101, 0.6229], ["O", 0.9078, 0.4568, 0.5575], ["O", 0.8711, 0.8863, 0.4532], ["Tb", 0.2687, 0.6088, 0.5253], ["Tb", 0.9188, 0.3144, 0.8319], ["O", 0.9531, 0.4593, 0.4731], ["O", 0.2381, 0.0476, 0.9483], ["O", 0.6303, 0.1416, 0.9826], ["O", 0.3636, 0.4735, 0.5688], ["Tb", 0.8368, 0.6404, 0.8386], ["O", 0.478, 0.1932, 0.5573], ["O", 0.4272, 0.0565, 0.8501], ["Tb", 0.3323, 0.7598, 0.6163], ["O", 0.1201, 0.2897, 0.844], ["O", 0.6816, 0.6112, 0.88], ["O", 0.3288, 0.7795, 0.8576], ["Si", 0.0079, 0.8045, 0.918], ["O", 0.7798, 0.5673, 0.9595], ["Tb", 0.5104, 0.4157, 0.7984], ["Tb", 0.9354, 0.4757, 0.9238], ["O", 0.9432, 0.1163, 0.8544], ["O", 0.5351, 0.6936, 0.9557], ["O", 0.4812, 0.4332, 0.7266], ["O", 0.4818, 0.6014, 0.8138], ["O", 0.0814, 0.612, 0.9824], ["O", 0.7509, 0.1028, 0.6478], ["Tb", 0.6476, 0.5045, 0.6939], ["O", 0.9385, 0.6482, 0.6205]]}, "definitions": "The barrier for holes is the channel's valence edge less the insulator's, and that for electrons is the insulator's conduction edge less the channel's. By our own rule, the glass's valence edge passes over one filled level for every 20 anions, which in oxides usually puts it 0.2 to 0.7 eV under the highest, and with nitrogen can put it further. Its conduction edge passes over up to as many empty levels that are spread over fewer than ten atoms.", "run_times": ["r²SCAN and HSE06 on the channel's crystal in our DFT code (8 atoms): 40 s on 16 vCPUs (AMD EPYC).", "melt, quench and vibrations of the glass with PET-MAD, 6 runs (104 atoms): 1,886 to 2,023 s each on 4 vCPUs (AMD EPYC).", "r²SCAN relaxation of the glass in our DFT code, 6 runs (104 atoms): 145 to 637 s each on 16 vCPUs (AMD EPYC, Intel Xeon).", "levels of the glass in our DFT code, once with HSE06 and twice with dielectric-dependent PBE0, 6 runs (104 atoms): 287 to 531 s each on 16 vCPUs (Intel Xeon).", "melt and quench of the insulator on the channel with PET-MAD, 10 runs (221 atoms): 1,000 to 1,328 s each on 16 vCPUs (AMD EPYC).", "r²SCAN relaxation of the stack in our DFT code, 10 runs (221 atoms): 140 to 437 s each on 16 vCPUs (AMD EPYC, Intel Xeon)."]}